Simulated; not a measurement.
{"material": "amorphous SiO₂/largely crystalline HfO₂ with an oxide layer of 75% Sn and 25% Ti", "family": "dipole layers between amorphous silica and largely crystalline hafnia", "design": {"dopant": "Ti", "codopant": "Sn", "share": 75}, "added_cations_1e14_per_cm2": {"Sn": 5.44, "Ti": 1.81}, "method": "Learned potentials made this structure. NEP89 quenched the two films, and PET-MAD relaxed them, and then, with every mass set to 25 u, melted the middle of the stack at 5000 K, held it at 3200 K for 4.5 ps, cooled it to 1400 K in 9 ps and then to 100 K, and relaxed it. r²SCAN at 500 eV (PAW, Γ point, dipole correction) then relaxed it for up to 12 steps, towards 0.12 eV/Å. Atoms tagged 0 stayed where the potentials put them, and those tagged 2 moved as one body. The undoped stacks' and crystalline oxides' values were calculated beforehand in the DFT code, with the same PAW files. A threshold shift is the vacuum step of a blank, which is the same stack with a layer of HfO₂, less this stack's.", "check_against_measurements": "This method missed its check: for six elements, differences between mean shifts were 0.32 V off, where 0.25 was allowed and predicting no change gives 0.44. That supports a large change's direction, and not its size. The other quantities are unchecked. No measured shift was compared for Sn. Measured with Ti alone, in other stacks: about +0.25 V for 1 nm of its oxide (Maeng et al., Applied Physics Letters 96, 082905, 2010).", "limits": "There is no silicon channel, gate metal or fixed charge, and the layer was put at the interface by hand. The potentials have no explicit long-range electrostatics. PET-MAD's energies favour large dipoles more than r²SCAN's do, so it probably exaggerates differences between layers. The slab's free faces can set its gap. The melt's height is fixed by an assumed volume for each oxide, which the added thickness mostly repeats.", "note": "This is one small glass. Its step scatters from glass to glass by 0.6 to 1.2 V, depending on the layer, so only the mean of many is a prediction. A state's shares are as the DFT code divides it among the atoms, and another division would give other shares.", "zero_of_the_shifts": "The blank only adds HfO₂ to HfO₂, which should shift nothing, yet its vacuum step lies 0.26 ± 0.05 V from that of the stack with no layer, for an unknown cause. So the zero of these shifts is unsure by about that much, and those from the blank were mostly more negative than the measured ones. This layer's mean shift is negative from the blank and positive from the stack with no layer, so the calculation doesn't show which way it moves a threshold.", "threshold_shift_of_all_cells_V": {"mean": -0.177, "standard_error": 0.064, "cells": 120, "mean_from_the_stack_with_no_layer": 0.059}, "r2SCAN": {"vacuum_step_hafnia_less_silica_eV": -2.082, "slab_gap_eV": 2.969, "highest_filled_state_shares": {"Si": 0.04, "O": 0.96, "Hf": 0.0, "Sn": 0.0, "Ti": 0.0}, "lowest_empty_state_shares": {"Si": 0.01, "O": 0.52, "Hf": 0.24, "Sn": 0.22, "Ti": 0.01}, "threshold_shift_V": 0.556, "largest_force_left_eV_per_angstrom": 0.099, "dopants": {"Sn": {"effective_coordination_number": 4.43, "oxygen_bond_angstrom": 2.022, "share_of_its_oxygens_on_Si": 0.36, "share_of_its_oxygens_on_Hf": 0.6}, "Ti": {"effective_coordination_number": 3.97, "oxygen_bond_angstrom": 1.812, "share_of_its_oxygens_on_Si": 0.71, "share_of_its_oxygens_on_Hf": 0.0}}, "Si_O_Si_bridges": 38, "oxygens_on_one_Si": 20, "O_O_bonds": 1}, "structure_from_the_learned_potentials": {"cell_angstrom": [10.5, 10.5, 29.0], "elements": "Si Si O O Si O Si O Si Si O O O O O O Si O O Si O O Si O O O O O Si O O O O Si O O Si Si O O Si O Si Si O O Si Si O O O O O O Si O O O O O O O Si O O Si O Si Si O O Si O O O Hf Hf O Hf Hf O Hf Hf O O O O O O Hf O O O O O O O O O Hf Hf O O O Hf Hf O O O Hf O O O O Hf O Hf O O Hf Hf O Hf Hf Hf Hf O O O O O Hf O Hf O O O O O Hf O O O Hf Sn Sn O O Sn Sn O O O O O Ti Sn O O O O O O Ti O O Sn O", "tags": "101011110001111000100001101100000001100111100011101010011100011000010001112212221112122122111221222121121112122221211122121121211122221121211122111111111111111111111111", "positions_angstrom": [[0.108, 4.598, 11.059], [3.743, 7.962, 6.042], [3.955, 9.933, 12.466], [6.683, 7.696, 7.937], [8.85, 5.592, 13.399], [1.291, 7.959, 9.302], [4.743, 1.654, 16.335], [2.732, 5.644, 9.109], [7.82, 4.75, 7.095], [2.595, 2.684, 7.372], [5.491, 1.182, 6.208], [6.386, 0.124, 12.895], [4.662, 5.805, 12.42], [5.926, 8.105, 12.437], [8.943, 1.1, 11.529], [7.615, 5.301, 8.614], [2.109, 6.927, 8.352], [10.08, 1.79, 8.208], [6.274, 6.558, 10.418], [6.416, 6.373, 8.822], [4.412, 10.348, 8.17], [3.906, 3.559, 7.691], [4.159, 0.345, 6.634], [0.125, 9.66, 12.469], [8.183, 1.848, 14.452], [9.396, 4.462, 6.932], [4.371, 1.467, 10.369], [5.767, 9.838, 10.406], [6.806, 7.455, 6.325], [1.114, 6.364, 7.22], [6.284, 1.548, 8.705], [2.072, 2.208, 8.808], [2.573, 7.153, 5.19], [4.028, 4.717, 8.812], [5.128, 5.672, 8.159], [10.43, 3.301, 10.148], [10.179, 8.167, 9.419], [6.64, 1.864, 7.139], [7.368, 5.939, 6.07], [10.238, 5.762, 9.924], [1.172, 10.07, 15.359], [1.647, 4.618, 11.511], [10.099, 0.037, 11.237], [9.496, 8.738, 6.397], [3.752, 9.564, 5.742], [1.523, 3.654, 6.698], [5.488, 9.6, 12.023], [0.6, 2.038, 9.435], [4.413, 4.055, 10.256], [0.493, 5.216, 5.002], [7.31, 5.867, 12.894], [6.892, 3.44, 6.862], [10.126, 10.429, 15.695], [9.544, 8.254, 7.958], [1.056, 6.641, 5.628], [9.635, 6.985, 10.45], [9.598, 9.476, 10.124], [0.794, 0.86, 10.518], [3.296, 7.754, 7.606], [2.926, 1.389, 6.481], [8.011, 1.134, 6.742], [1.812, 0.684, 14.368], [4.758, 2.785, 11.227], [10.473, 7.84, 5.445], [5.292, 7.533, 5.71], [9.605, 1.288, 6.714], [10.063, 10.273, 6.332], [5.23, 0.505, 9.408], [0.107, 3.94, 5.994], [7.954, 8.522, 5.855], [10.096, 2.412, 5.606], [6.062, 6.534, 12.044], [3.199, 5.852, 20.062], [0.455, 9.378, 20.316], [1.863, 4.128, 22.181], [8.583, 0.627, 23.563], [10.14, 4.352, 16.503], [4.581, 7.633, 21.987], [3.336, 0.629, 23.572], [5.997, 2.379, 22.462], [4.682, 0.449, 15.252], [1.676, 5.927, 18.651], [8.324, 0.64, 16.028], [9.834, 4.131, 21.977], [5.694, 2.464, 20.308], [9.832, 0.63, 21.98], [4.632, 2.382, 23.939], [8.745, 1.395, 17.841], [4.582, 0.633, 21.985], [0.75, 5.879, 22.462], [0.464, 4.094, 18.506], [5.717, 5.94, 20.303], [1.124, 5.654, 16.61], [9.831, 7.63, 21.978], [1.862, 7.631, 22.182], [8.398, 2.442, 20.07], [9.88, 2.382, 23.937], [7.44, 9.38, 23.986], [7.439, 5.875, 23.992], [4.497, 0.722, 19.832], [5.997, 9.379, 22.464], [4.244, 5.799, 16.221], [8.177, 7.484, 18.334], [2.189, 2.38, 23.998], [9.559, 7.68, 19.874], [9.74, 0.797, 19.812], [5.641, 7.541, 18.224], [2.19, 9.38, 23.997], [2.051, 9.832, 16.703], [3.334, 7.629, 23.574], [7.112, 0.629, 22.171], [4.582, 4.137, 21.987], [1.862, 0.629, 22.184], [5.748, 9.174, 20.306], [0.749, 2.379, 22.466], [9.102, 4.892, 14.872], [7.04, 5.85, 18.712], [1.261, 8.567, 14.711], [9.881, 9.376, 23.937], [8.586, 7.626, 23.564], [9.586, 4.098, 19.952], [7.438, 2.377, 23.986], [1.674, 9.266, 18.542], [4.34, 7.624, 19.849], [0.748, 9.378, 22.466], [4.342, 4.122, 19.84], [7.112, 4.129, 22.172], [3.164, 2.364, 19.957], [2.3, 4.947, 14.133], [0.421, 2.434, 20.394], [7.108, 7.627, 22.179], [3.334, 4.129, 23.573], [9.881, 5.877, 23.934], [8.585, 4.127, 23.562], [0.452, 5.917, 20.317], [3.874, 1.398, 17.752], [4.632, 5.88, 23.949], [8.553, 9.575, 19.71], [2.189, 5.88, 23.993], [7.011, 2.446, 18.532], [5.834, 4.165, 18.433], [7.279, 9.602, 16.596], [4.634, 9.382, 23.943], [5.995, 5.877, 22.47], [4.223, 7.781, 16.245], [2.87, 4.438, 15.935], [8.448, 4.343, 17.952], [6.202, 0.565, 18.774], [6.972, 9.182, 18.501], [1.907, 2.428, 18.301], [0.434, 7.631, 18.414], [9.651, 6.999, 13.431], [3.868, 2.637, 12.595], [1.189, 3.002, 16.366], [6.326, 1.985, 16.63], [2.813, 5.552, 12.562], [3.605, 0.972, 13.665], [2.992, 4.201, 18.105], [2.96, 7.569, 18.212], [9.542, 4.608, 12.28], [3.951, 2.825, 15.522], [3.287, 9.561, 19.735], [6.341, 2.888, 11.642], [0.602, 8.037, 13.142], [1.984, 7.165, 12.386], [8.409, 5.806, 20.174], [7.506, 1.692, 12.661], [0.877, 0.726, 18.555]]}, "structure_after_r2SCAN": {"cell_angstrom": [10.5, 10.5, 29.0], "elements": "Si Si O O Si O Si O Si Si O O O O O O Si O O Si O O Si O O O O O Si O O O O Si O O Si Si O O Si O Si Si O O Si Si O O O O O O Si O O O O O O O Si O O Si O Si Si O O Si O O O Hf Hf O Hf Hf O Hf Hf O O O O O O Hf O O O O O O O O O Hf Hf O O O Hf Hf O O O Hf O O O O Hf O Hf O O Hf Hf O Hf Hf Hf Hf O O O O O Hf O Hf O O O O O Hf O O O Hf Sn Sn O O Sn Sn O O O O O Ti Sn O O O O O O Ti O O Sn O", "tags": "101011110001111000100001101100000001100111100011101010011100011000010001112212221112122122111221222121121112122221211122121121211122221121211122111111111111111111111111", "positions_angstrom": [[0.095, 4.684, 11.038], [3.743, 7.962, 6.042], [4.036, 10.083, 12.634], [6.683, 7.696, 7.937], [8.851, 5.813, 13.305], [1.263, 7.9, 9.34], [4.734, 2.629, 16.267], [2.724, 5.637, 9.089], [7.82, 4.75, 7.095], [2.595, 2.684, 7.372], [5.491, 1.182, 6.208], [6.478, 0.285, 12.928], [4.592, 6.064, 12.386], [5.993, 8.259, 12.457], [8.855, 1.157, 11.293], [7.615, 5.301, 8.614], [2.109, 6.927, 8.352], [10.08, 1.79, 8.208], [6.26, 6.648, 10.405], [6.416, 6.373, 8.822], [4.412, 10.348, 8.17], [3.906, 3.559, 7.691], [4.159, 0.345, 6.634], [-0.032, 9.919, 12.58], [8.094, 2.405, 14.237], [9.396, 4.462, 6.932], [4.322, 1.544, 10.345], [5.741, 9.953, 10.466], [6.806, 7.455, 6.325], [1.114, 6.364, 7.22], [6.284, 1.548, 8.705], [2.072, 2.208, 8.808], [2.573, 7.153, 5.19], [4.028, 4.717, 8.812], [5.128, 5.672, 8.159], [10.597, 3.266, 10.301], [10.146, 8.093, 9.422], [6.64, 1.864, 7.139], [7.368, 5.939, 6.07], [10.104, 5.645, 9.774], [1.031, 10.664, 15.299], [1.586, 5.033, 11.524], [10.018, 0.058, 11.178], [9.496, 8.738, 6.397], [3.752, 9.564, 5.742], [1.523, 3.654, 6.698], [5.55, 9.758, 12.09], [0.61, 2.021, 9.434], [4.402, 4.149, 10.261], [0.493, 5.216, 5.002], [7.289, 6.018, 12.857], [6.892, 3.44, 6.862], [10.039, 11.164, 15.663], [9.544, 8.254, 7.958], [1.056, 6.641, 5.628], [9.517, 6.864, 10.33], [9.562, 9.339, 10.233], [0.762, 0.764, 10.431], [3.296, 7.754, 7.606], [2.926, 1.389, 6.481], [8.011, 1.134, 6.742], [1.725, 1.1, 14.161], [4.737, 2.875, 11.177], [10.473, 7.84, 5.445], [5.292, 7.533, 5.71], [9.605, 1.288, 6.714], [10.063, 10.273, 6.332], [5.195, 0.557, 9.408], [0.107, 3.94, 5.994], [7.954, 8.522, 5.855], [10.096, 2.412, 5.606], [6.045, 6.696, 12.02], [3.137, 6.851, 20.024], [0.405, 10.37, 20.273], [1.783, 5.152, 22.137], [8.502, 1.651, 23.519], [10.142, 5.138, 16.513], [4.501, 8.657, 21.944], [3.256, 1.653, 23.528], [5.916, 3.402, 22.418], [4.616, 1.35, 15.274], [1.628, 6.911, 18.59], [8.289, 1.519, 15.984], [9.753, 5.155, 21.933], [5.647, 3.493, 20.254], [9.752, 1.654, 21.937], [4.552, 3.406, 23.895], [8.775, 2.452, 17.729], [4.501, 1.657, 21.941], [0.669, 6.903, 22.419], [0.483, 5.027, 18.517], [5.659, 6.942, 20.257], [1.049, 6.531, 16.565], [9.75, 8.654, 21.934], [1.782, 8.655, 22.139], [8.355, 3.436, 19.995], [9.8, 3.406, 23.893], [7.36, 10.404, 23.943], [7.359, 6.899, 23.948], [4.476, 1.736, 19.782], [5.916, 10.403, 22.421], [4.102, 6.871, 16.035], [8.13, 8.5, 18.328], [2.109, 3.403, 23.954], [9.53, 8.685, 19.828], [9.706, 1.812, 19.748], [5.585, 8.537, 18.189], [2.11, 10.404, 23.953], [1.974, 10.67, 16.624], [3.254, 8.653, 23.53], [7.031, 1.653, 22.127], [4.502, 5.16, 21.943], [1.781, 1.653, 22.14], [5.697, 10.185, 20.264], [0.669, 3.403, 22.422], [9.097, 5.273, 14.844], [7.016, 6.854, 18.69], [1.068, 9.076, 14.869], [9.801, 10.399, 23.893], [8.505, 8.65, 23.52], [9.543, 5.098, 19.911], [7.358, 3.401, 23.942], [1.634, 10.25, 18.506], [4.277, 8.621, 19.806], [0.668, 10.402, 22.422], [4.319, 5.143, 19.787], [7.032, 5.153, 22.128], [3.128, 3.372, 19.927], [2.135, 5.601, 14.107], [0.365, 3.425, 20.367], [7.028, 8.651, 22.135], [3.254, 5.153, 23.53], [9.8, 6.9, 23.89], [8.504, 5.15, 23.518], [0.393, 6.924, 20.257], [3.881, 2.38, 17.718], [4.551, 6.904, 23.905], [8.521, 10.599, 19.656], [2.108, 6.904, 23.95], [6.993, 3.456, 18.441], [5.818, 5.177, 18.368], [7.207, 10.546, 16.595], [4.553, 10.406, 23.899], [5.914, 6.901, 22.426], [4.175, 8.819, 16.222], [2.855, 5.383, 15.903], [8.451, 5.349, 17.938], [6.207, 1.582, 18.771], [6.915, 10.179, 18.499], [1.929, 3.395, 18.273], [0.395, 8.62, 18.36], [9.666, 7.219, 13.284], [3.85, 2.822, 12.539], [1.232, 3.85, 16.385], [6.34, 2.889, 16.564], [2.727, 6.05, 12.508], [3.578, 1.219, 13.615], [2.992, 5.214, 18.06], [2.923, 8.546, 18.172], [9.518, 4.74, 12.257], [4.067, 3.889, 15.548], [3.263, 10.567, 19.666], [6.321, 2.989, 11.514], [0.57, 8.367, 13.276], [2.001, 7.716, 12.381], [8.353, 6.807, 20.156], [7.536, 1.859, 12.499], [0.88, 1.706, 18.526]]}, "run_times": ["melt and quench of 2 cells with the learned potential PET-MAD, 64 runs (168 atoms): 2,033 to 5,583 s each on 4 vCPUs (AMD EPYC, Intel Xeon).", "r²SCAN relaxation, 127 runs (168 atoms): 109 to 1,089 s each on 16 vCPUs (AMD EPYC, Intel Xeon).", "HSE06 single point, 3 runs (168 atoms): 490 to 1,494 s each on 16 vCPUs (AMD EPYC, Intel Xeon)."]}